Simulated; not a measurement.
{"material": "amorphous Si₀.₉Al₀.₁O₁.₉₅ on GaSb", "family": "amorphous insulators on silicon, germanium and other cubic channels", "design": {"channel": "GaSb", "host": "Si", "guest": "Al", "share": 0.1, "nitrogen": 0}, "what": "one cell of amorphous Si₀.₉Al₀.₁O₁.₉₅", "formula": "Al4O78Si36", "method": "Quenched from the melt with the learned potential PET-MAD, which also gave the vibrations, and relaxed with its cell in r²SCAN (our DFT code). The gap with vibrations is from one snapshot, so its difference from the gap at rest is noisy. A gap is at Γ. It passes over one filled level for every 20 anions, and up to as many empty ones that are spread over fewer than ten atoms. The optical permittivity is from r²SCAN in VASP.", "check_against_measurements": {"summary": "This method failed its check, against internal photoemission from one group on 12 channels and photoemission from seven groups on silicon. Between channels, a change in the insulator's conduction edge over the channel's valence edge was 0.68 eV off (root mean square), where 0.5 was allowed and predicting no change gives 0.70. A change of insulator was 0.69 eV off for electrons, against 0.64, and 0.87 for holes, against 0.92. Without silica, both were about twice as far off as predicting no change. Against internal photoemission, the conduction edges of insulators other than silica lay 0.5 eV too low on silicon, on average, and 0.5 eV too high on germanium. Barriers for holes were 0.7 eV too high on average, and Al₂O₃'s and HfO₂'s on silicon 0.9 to 2.3 eV too high. Nine of the alloy channels weren't compared, SiGe among them. The channel's gap, which the barrier for electrons subtracts, is unchecked, as are the density, the permittivity and the bonds.", "properties": {}}, "caveats": ["By our own rule, a cell is partly crystallised if its cations' strongest Bragg peak is over half a perfect crystal's. Glassy ones have 0.15 to 0.4 of it, and some lie between.", "The hybrid's gaps of these glasses can miss those of real films by about 2 eV either way. Silica's is 9.9 eV against a measured 8.9 (Afanas'ev and Stesmans, 2000)."], "quench_ps": 13.8, "partly_crystallised": false, "density_g_cm3": 2.298, "optical_permittivity_zz": 2.185, "gap_ev": {"r2scan": 6.006, "hse06": 7.135, "dielectric_dependent_pbe0": 10.07, "dielectric_dependent_pbe0_with_vibrations": 9.767}, "cations": {"Al": {"anions_around": 4.0, "median_bond_angstrom": 1.748}, "Si": {"anions_around": 4.0, "median_bond_angstrom": 1.62}}, "largest_force_left_ev_angstrom": 0.052, "structure_from_learned_potential": {"lattice_angstrom": [[11.957, 0.0, 0.0], [0.0, 11.957, 0.0], [0.0, 0.0, 11.957]], "sites_fractional": [["O", 0.1273, 0.0274, 0.2136], ["O", 0.1054, 0.4128, 0.6279], ["O", 0.6567, 0.8107, 0.387], ["O", 0.3169, 0.4472, 0.9001], ["Si", 0.3641, 0.0036, 0.702], ["Si", 0.7379, 0.2265, 0.3594], ["Si", 0.7366, 0.7896, 0.4953], ["Si", 0.9444, 0.6488, 0.4032], ["O", 0.2039, 0.5924, 0.0269], ["O", 0.0954, 0.9335, 0.6007], ["O", 0.2612, 0.0595, 0.3874], ["Si", 0.6064, 0.0659, 0.7596], ["O", 0.4449, 0.1792, 0.424], ["O", 0.9747, 0.6819, 0.8837], ["Si", 0.9781, 0.4477, 0.6578], ["Si", 0.0373, 0.0518, 0.5674], ["Si", 0.5255, 0.7108, 0.5992], ["O", 0.9721, 0.5785, 0.6923], ["O", 0.2053, 0.6863, 0.3343], ["Si", 0.0106, 0.2919, 0.0384], ["O", 0.7423, 0.0362, 0.076], ["Si", 0.8484, 0.378, 0.8634], ["O", 0.4983, 0.9938, 0.7224], ["Si", 0.4098, 0.3931, 0.9922], ["O", 0.3504, 0.1231, 0.1962], ["O", 0.4179, 0.5167, 0.0531], ["Si", 0.1049, 0.51, 0.071], ["O", 0.5214, 0.3611, 0.9283], ["O", 0.6122, 0.7531, 0.1184], ["O", 0.2139, 0.2856, 0.2468], ["O", 0.4502, 0.4007, 0.4754], ["O", 0.1251, 0.8819, 0.3687], ["O", 0.0502, 0.0736, 0.4323], ["Si", 0.1003, 0.3575, 0.2534], ["O", 0.4759, 0.5876, 0.5804], ["O", 0.0362, 0.952, 0.0271], ["O", 0.1082, 0.7596, 0.7344], ["O", 0.4302, 0.3261, 0.2671], ["O", 0.7243, 0.3321, 0.8395], ["Si", 0.3373, 0.2554, 0.1963], ["Si", 0.0554, 0.6434, 0.7792], ["Si", 0.4873, 0.3039, 0.3886], ["O", 0.1516, 0.5525, 0.8073], ["Si", 0.7628, 0.9839, 0.9541], ["O", 0.4723, 0.7965, 0.5074], ["O", 0.3812, 0.7432, 0.0822], ["O", 0.7611, 0.8512, 0.9738], ["O", 0.0475, 0.3704, 0.3774], ["Si", 0.4884, 0.7768, 0.1624], ["O", 0.7589, 0.195, 0.2287], ["Si", 0.3247, 0.5746, 0.9699], ["Si", 0.6208, 0.2728, 0.903], ["Si", 0.6879, 0.7435, 0.0047], ["O", 0.1072, 0.1495, 0.6359], ["O", 0.8946, 0.3149, 0.9739], ["O", 0.101, 0.3901, 0.0024], ["O", 0.6618, 0.2275, 0.023], ["O", 0.6612, 0.718, 0.5842], ["Si", 0.1918, 0.6466, 0.4642], ["Al", 0.4598, 0.037, 0.2337], ["O", 0.2193, 0.7485, 0.5488], ["Si", 0.3833, 0.4913, 0.552], ["O", 0.9054, 0.4241, 0.5481], ["Si", 0.5219, 0.8337, 0.3874], ["O", 0.9882, 0.7227, 0.2978], ["O", 0.8368, 0.3137, 0.3812], ["O", 0.6914, 0.0843, 0.6556], ["O", 0.8497, 0.7207, 0.468], ["O", 0.2783, 0.5455, 0.4819], ["Si", 0.0078, 0.0518, 0.9398], ["O", 0.2012, 0.2859, 0.7646], ["O", 0.4863, 0.9561, 0.3509], ["O", 0.0454, 0.1674, 0.0029], ["Si", 0.475, 0.7476, 0.8536], ["Si", 0.3677, 0.8729, 0.0298], ["O", 0.9817, 0.5642, 0.062], ["O", 0.5696, 0.184, 0.8152], ["Al", 0.1777, 0.1405, 0.7773], ["O", 0.3513, 0.3001, 0.0671], ["O", 0.3086, 0.0843, 0.7923], ["O", 0.4933, 0.7547, 0.7225], ["O", 0.3318, 0.4401, 0.6642], ["O", 0.0819, 0.0494, 0.8308], ["Si", 0.8969, 0.606, 0.965], ["Si", 0.1133, 0.7737, 0.2886], ["Si", 0.1375, 0.9368, 0.1123], ["Al", 0.2318, 0.4341, 0.7707], ["Si", 0.682, 0.1446, 0.1296], ["Si", 0.1782, 0.8341, 0.6457], ["O", 0.7497, 0.1196, 0.4445], ["O", 0.9299, 0.3649, 0.7559], ["O", 0.5942, 0.7146, 0.9099], ["O", 0.4567, 0.9157, 0.1315], ["Si", 0.7772, 0.0473, 0.5569], ["O", 0.8433, 0.5087, 0.8896], ["O", 0.1362, 0.8107, 0.1614], ["Si", 0.9212, 0.4093, 0.4153], ["O", 0.8779, 0.0363, 0.9069], ["O", 0.3513, 0.0578, 0.5797], ["O", 0.7859, 0.6544, 0.0251], ["O", 0.6215, 0.2935, 0.3796], ["O", 0.0569, 0.6207, 0.4774], ["Al", 0.1716, 0.285, 0.6133], ["O", 0.0046, 0.3004, 0.1736], ["O", 0.7666, 0.9129, 0.5413], ["O", 0.4271, 0.8654, 0.9092], ["O", 0.127, 0.4812, 0.2014], ["Si", 0.1409, 0.0147, 0.3494], ["O", 0.2915, 0.8869, 0.6991], ["O", 0.8937, 0.5308, 0.3602], ["Si", 0.327, 0.1382, 0.4765], ["O", 0.2544, 0.941, 0.0394], ["O", 0.5694, 0.1126, 0.1884], ["O", 0.2593, 0.2499, 0.507], ["O", 0.9065, 0.0663, 0.5962], ["O", 0.4727, 0.7481, 0.2904], ["O", 0.3746, 0.6585, 0.878], ["O", 0.6678, 0.0013, 0.8608]]}, "structure_after_r2scan": {"lattice_angstrom": [[11.781, -0.03, 0.129], [-0.03, 12.019, -0.165], [0.129, -0.165, 12.082]], "sites_fractional": [["O", 0.125, 0.0234, 0.2201], ["O", 0.1022, 0.4072, 0.6177], ["O", 0.6589, 0.8108, 0.387], ["O", 0.3197, 0.4454, 0.9001], ["Si", 0.3659, 0.0062, 0.6975], ["Si", 0.7393, 0.2218, 0.3545], ["Si", 0.7376, 0.7949, 0.4943], ["Si", 0.9432, 0.6475, 0.4025], ["O", 0.2041, 0.5936, 0.0274], ["O", 0.0866, 0.9313, 0.6045], ["O", 0.2638, 0.0459, 0.3904], ["Si", 0.6089, 0.0609, 0.7594], ["O", 0.4426, 0.1759, 0.4099], ["O", 0.979, 0.6771, 0.8862], ["Si", 0.976, 0.4443, 0.6552], ["Si", 0.035, 0.0508, 0.5716], ["Si", 0.5241, 0.7154, 0.5971], ["O", 0.9732, 0.5744, 0.6935], ["O", 0.2085, 0.6881, 0.3318], ["Si", 0.0115, 0.2942, 0.042], ["O", 0.7145, 0.0295, 0.0661], ["Si", 0.8523, 0.3724, 0.8638], ["O", 0.4993, 0.9885, 0.7235], ["Si", 0.4076, 0.3905, 0.9938], ["O", 0.3433, 0.1227, 0.1972], ["O", 0.4163, 0.5143, 0.0551], ["Si", 0.1051, 0.5118, 0.0745], ["O", 0.5221, 0.3565, 0.9315], ["O", 0.6147, 0.7619, 0.115], ["O", 0.2063, 0.2871, 0.2437], ["O", 0.4493, 0.399, 0.4694], ["O", 0.1152, 0.8777, 0.3692], ["O", 0.051, 0.0715, 0.4387], ["Si", 0.0957, 0.3645, 0.2532], ["O", 0.4785, 0.5915, 0.5703], ["O", 0.0374, 0.9533, 0.0307], ["O", 0.1082, 0.7571, 0.7325], ["O", 0.4259, 0.3261, 0.2631], ["O", 0.7265, 0.3253, 0.8428], ["Si", 0.3315, 0.2543, 0.1936], ["Si", 0.0582, 0.6405, 0.7782], ["Si", 0.4852, 0.3022, 0.3801], ["O", 0.1567, 0.5523, 0.8032], ["Si", 0.7621, 0.981, 0.949], ["O", 0.4721, 0.8014, 0.5087], ["O", 0.3834, 0.7463, 0.0851], ["O", 0.7694, 0.8497, 0.9677], ["O", 0.0453, 0.3777, 0.378], ["Si", 0.4901, 0.7834, 0.1648], ["O", 0.7642, 0.1813, 0.2262], ["Si", 0.3274, 0.573, 0.972], ["Si", 0.6234, 0.2679, 0.9104], ["Si", 0.6913, 0.746, 0.0014], ["O", 0.1079, 0.1466, 0.6403], ["O", 0.9008, 0.307, 0.9678], ["O", 0.1034, 0.3912, 0.0057], ["O", 0.665, 0.2322, 0.0307], ["O", 0.6616, 0.7262, 0.5842], ["Si", 0.193, 0.6489, 0.4598], ["Al", 0.4553, 0.0438, 0.2437], ["O", 0.2179, 0.7525, 0.5442], ["Si", 0.3845, 0.4942, 0.5457], ["O", 0.897, 0.423, 0.55], ["Si", 0.5229, 0.8368, 0.3887], ["O", 0.9881, 0.7119, 0.2935], ["O", 0.8365, 0.3118, 0.3775], ["O", 0.6844, 0.0924, 0.6509], ["O", 0.853, 0.727, 0.4683], ["O", 0.2791, 0.5483, 0.4789], ["Si", 0.0119, 0.056, 0.9506], ["O", 0.2022, 0.2905, 0.7604], ["O", 0.4906, 0.9584, 0.3523], ["O", 0.0516, 0.1681, 0.0194], ["Si", 0.4778, 0.7469, 0.8541], ["Si", 0.3713, 0.8742, 0.0345], ["O", 0.9811, 0.566, 0.066], ["O", 0.5719, 0.1716, 0.8305], ["Al", 0.1785, 0.1457, 0.778], ["O", 0.3465, 0.2977, 0.0658], ["O", 0.3117, 0.092, 0.7859], ["O", 0.4887, 0.752, 0.7228], ["O", 0.3355, 0.445, 0.659], ["O", 0.0843, 0.0579, 0.8393], ["Si", 0.8997, 0.6035, 0.9678], ["Si", 0.1121, 0.7696, 0.2865], ["Si", 0.1365, 0.9349, 0.1161], ["Al", 0.2399, 0.4355, 0.7697], ["Si", 0.6765, 0.1436, 0.1299], ["Si", 0.1742, 0.8349, 0.6442], ["O", 0.75, 0.1208, 0.4424], ["O", 0.9308, 0.3616, 0.7526], ["O", 0.5989, 0.7155, 0.9063], ["O", 0.4566, 0.9203, 0.1371], ["Si", 0.7744, 0.0532, 0.5544], ["O", 0.8482, 0.5016, 0.8964], ["O", 0.1346, 0.8094, 0.1617], ["Si", 0.9156, 0.4106, 0.4179], ["O", 0.8794, 0.0447, 0.9217], ["O", 0.3647, 0.059, 0.5761], ["O", 0.7857, 0.655, 0.0242], ["O", 0.6213, 0.2901, 0.3706], ["O", 0.0565, 0.6207, 0.4737], ["Al", 0.1703, 0.2819, 0.6124], ["O", 0.9952, 0.3135, 0.1746], ["O", 0.7662, 0.9196, 0.5379], ["O", 0.4307, 0.8644, 0.9134], ["O", 0.1281, 0.4859, 0.2029], ["Si", 0.1388, 0.0085, 0.3529], ["O", 0.2874, 0.8933, 0.6945], ["O", 0.8847, 0.5301, 0.3668], ["Si", 0.3294, 0.1319, 0.4743], ["O", 0.2556, 0.9401, 0.0433], ["O", 0.562, 0.1244, 0.1951], ["O", 0.2586, 0.2417, 0.5062], ["O", 0.9027, 0.0738, 0.5988], ["O", 0.4736, 0.7523, 0.2904], ["O", 0.3793, 0.6554, 0.8824], ["O", 0.6821, 0.9896, 0.8433]]}, "run_times": ["r²SCAN and HSE06 on the channel's crystal in our DFT code (8 atoms): 64 s on 16 vCPUs (AMD EPYC).", "melt, quench and vibrations of the glass with PET-MAD, 6 runs (118 atoms): 2,426 to 2,746 s each on 4 vCPUs (AMD EPYC).", "r²SCAN relaxation of the glass in our DFT code, 6 runs (118 atoms): 82 to 181 s each on 16 vCPUs (AMD EPYC, Intel Xeon).", "levels of the glass in our DFT code, once with HSE06 and twice with dielectric-dependent PBE0, 6 runs (118 atoms): 219 to 574 s each on 16 vCPUs (AMD EPYC, Intel Xeon).", "melt and quench of the insulator on the channel with PET-MAD, 10 runs (277 atoms): 656 to 2,499 s each on 16 vCPUs (AMD EPYC, Intel Xeon).", "r²SCAN relaxation of the stack in our DFT code, 10 runs (277 atoms): 519 to 1,023 s each on 16 vCPUs (Intel Xeon)."]}